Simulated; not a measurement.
{"series": "AlN with 4 X on cation sites and 4 Si on cation sites, in a cell of 48 formula units, as a film at +3% strain", "what_changes": "the element X", "about": "These values are gathered from the members' own records, and the series may have further members that aren't given here. A pair of members is compared in the methods that have both. The methods disagree on it if two put it in opposite orders, each by more than any stated margin, and it's otherwise too close to tell if one is within that margin. Signs are counted likewise. A percentage is null where the mean size is within the margin. Agreement between methods doesn't show that they're right.", "quantities": [{"quantity": "the wurtzite phase's gap, in eV", "methods_and_checks": ["DFT, from structures that the learned potential PET-MAD proposed. Each semilocal functional has its own relaxations, and any other method is a single point on those of r²SCAN+rVV10. A film is a bulk cell, strained from its own composition's stress-free wurtzite phase. The gap counts a defect's level. The nearest checks against measurements follow. The HSE06 gap, against AlScN, AlBN, AlYN and ZnMgO films: 12% off on 13 values (mark 10%); the changes are 39% off; 7 of 8 go the right way. This missed our marks."], "members": [{"member": "Mg", "r²SCAN+rVV10": 3.67, "r²SCAN": 3.69, "PBEsol": 2.99, "LDA": 3.23, "HSE06": 4.44}, {"member": "Ca", "r²SCAN+rVV10": 3.33, "r²SCAN": 3.33, "PBEsol": 2.72, "LDA": 2.94, "HSE06": 4.11}, {"member": "Zn", "r²SCAN+rVV10": 3.4, "r²SCAN": 3.41, "PBEsol": 2.76, "LDA": 3.0, "HSE06": 4.21}], "agreement": {"margin": 0.03, "all methods": {"on_each_member's_sign": {"agree": 3, "disagree": 0}, "on_each_pair's_order": {"agree": 3, "disagree": 0}}, "r²SCAN against r²SCAN+rVV10": {"on_each_member's_sign": {"agree": 3, "disagree": 0}, "on_each_pair's_order": {"agree": 3, "disagree": 0}, "mean_difference": 0.01, "mean_absolute_difference_as_percent_of_the_mean_size": 0.3, "mean_absolute_difference_in_changes_between_members_as_percent_of_their_mean_size": 5.9}, "PBEsol against r²SCAN+rVV10": {"on_each_member's_sign": {"agree": 3, "disagree": 0}, "on_each_pair's_order": {"agree": 3, "disagree": 0}, "mean_difference": -0.643, "mean_absolute_difference_as_percent_of_the_mean_size": 18.6, "mean_absolute_difference_in_changes_between_members_as_percent_of_their_mean_size": 20.6}, "LDA against r²SCAN+rVV10": {"on_each_member's_sign": {"agree": 3, "disagree": 0}, "on_each_pair's_order": {"agree": 3, "disagree": 0}, "mean_difference": -0.41, "mean_absolute_difference_as_percent_of_the_mean_size": 11.8, "mean_absolute_difference_in_changes_between_members_as_percent_of_their_mean_size": 14.7}, "HSE06 against r²SCAN+rVV10": {"on_each_member's_sign": {"agree": 3, "disagree": 0}, "on_each_pair's_order": {"agree": 3, "disagree": 0}, "mean_difference": 0.787, "mean_absolute_difference_as_percent_of_the_mean_size": 22.7, "mean_absolute_difference_in_changes_between_members_as_percent_of_their_mean_size": 11.8}}}, {"quantity": "the barrier to uniform reversal by the layered hexagonal structure, in meV per formula unit", "methods_and_checks": ["DFT, from structures that the learned potential PET-MAD proposed. Each semilocal functional has its own relaxations, and any other method is a single point on those of r²SCAN+rVV10. A film is a bulk cell, strained from its own composition's stress-free wurtzite phase. A barrier is its top over the starting state, so it leaves out the larger climb from any lower structure on the way. Barriers have no measured values. The nearest checks against measurements follow, for r²SCAN+rVV10. The steepest slope of a uniform reversal's energy against its polarisation, in stress-free cells, against alloy films' coercive fields: 4.0 times as large on 9 values (mark 50%). This missed our marks. In clamped AlScN it's 6 times. Films switch by nuclei and moving walls. That slope's relative changes, against those of coercive fields: the changes are 39% off; 12 of 14 go the right way. This met our marks."], "members": [{"member": "Mg", "r²SCAN+rVV10": 209.2, "r²SCAN": 218.2, "PBEsol": 178.3, "LDA": 175.1, "HSE06": 208.3}, {"member": "Ca", "r²SCAN+rVV10": 253.8, "r²SCAN": 262.5, "PBEsol": 212.4, "LDA": 210.3, "HSE06": 252.5}, {"member": "Zn", "r²SCAN+rVV10": 249.1, "r²SCAN": 257.2, "PBEsol": 215.8, "LDA": 216.3, "HSE06": 249.5}], "agreement": {"margin": 2.0, "all methods": {"on_each_member's_sign": {"agree": 3, "disagree": 0}, "on_each_pair's_order": {"agree": 2, "disagree": 1}}, "r²SCAN against r²SCAN+rVV10": {"on_each_member's_sign": {"agree": 3, "disagree": 0}, "on_each_pair's_order": {"agree": 3, "disagree": 0}, "mean_difference": 8.6, "mean_absolute_difference_as_percent_of_the_mean_size": 3.6, "mean_absolute_difference_in_changes_between_members_as_percent_of_their_mean_size": 2.0}, "PBEsol against r²SCAN+rVV10": {"on_each_member's_sign": {"agree": 3, "disagree": 0}, "on_each_pair's_order": {"agree": 2, "disagree": 1}, "mean_difference": -35.2, "mean_absolute_difference_as_percent_of_the_mean_size": 14.8, "mean_absolute_difference_in_changes_between_members_as_percent_of_their_mean_size": 23.5}, "LDA against r²SCAN+rVV10": {"on_each_member's_sign": {"agree": 3, "disagree": 0}, "on_each_pair's_order": {"agree": 2, "disagree": 1}, "mean_difference": -36.8, "mean_absolute_difference_as_percent_of_the_mean_size": 15.5, "mean_absolute_difference_in_changes_between_members_as_percent_of_their_mean_size": 24.0}, "HSE06 against r²SCAN+rVV10": {"on_each_member's_sign": {"agree": 3, "disagree": 0}, "on_each_pair's_order": {"agree": 3, "disagree": 0}, "mean_difference": -0.6, "mean_absolute_difference_as_percent_of_the_mean_size": 0.4, "mean_absolute_difference_in_changes_between_members_as_percent_of_their_mean_size": 3.8}}}, {"quantity": "the barrier on the lowest free path found, in meV per formula unit", "methods_and_checks": ["DFT, from structures that the learned potential PET-MAD proposed. Each semilocal functional has its own relaxations, and any other method is a single point on those of r²SCAN+rVV10. A film is a bulk cell, strained from its own composition's stress-free wurtzite phase. A barrier is its top over the starting state, so it leaves out the larger climb from any lower structure on the way. On a free path the rows of atoms needn't reverse in step, so its barrier depends on the cell's size. The main method is r²SCAN+rVV10. The other methods have only the saddle that is highest in the main one. Barriers have no measured values. The nearest checks against measurements follow, for r²SCAN+rVV10. The steepest slope of a uniform reversal's energy against its polarisation, in stress-free cells, against alloy films' coercive fields: 4.0 times as large on 9 values (mark 50%). This missed our marks. In clamped AlScN it's 6 times. Films switch by nuclei and moving walls. That slope's relative changes, against those of coercive fields: the changes are 39% off; 12 of 14 go the right way. This met our marks."], "members": [{"member": "Mg", "r²SCAN+rVV10": 72.6, "r²SCAN": 70.2, "PBEsol": 69.3, "LDA": 71.5, "HSE06": 70.4}, {"member": "Ca", "r²SCAN+rVV10": 69.0, "r²SCAN": 66.9, "PBEsol": 65.3, "LDA": 67.4, "HSE06": 66.7}, {"member": "Zn", "r²SCAN+rVV10": 78.2, "r²SCAN": 75.7, "PBEsol": 73.9, "LDA": 76.6, "HSE06": 75.3}], "agreement": {"margin": 2.0, "all methods": {"on_each_member's_sign": {"agree": 3, "disagree": 0}, "on_each_pair's_order": {"agree": 3, "disagree": 0}}, "r²SCAN against r²SCAN+rVV10": {"on_each_member's_sign": {"agree": 3, "disagree": 0}, "on_each_pair's_order": {"agree": 3, "disagree": 0}, "mean_difference": -2.33, "mean_absolute_difference_as_percent_of_the_mean_size": 3.2, "mean_absolute_difference_in_changes_between_members_as_percent_of_their_mean_size": 4.3}, "PBEsol against r²SCAN+rVV10": {"on_each_member's_sign": {"agree": 3, "disagree": 0}, "on_each_pair's_order": {"agree": 3, "disagree": 0}, "mean_difference": -3.77, "mean_absolute_difference_as_percent_of_the_mean_size": 5.1, "mean_absolute_difference_in_changes_between_members_as_percent_of_their_mean_size": 10.9}, "LDA against r²SCAN+rVV10": {"on_each_member's_sign": {"agree": 3, "disagree": 0}, "on_each_pair's_order": {"agree": 3, "disagree": 0}, "mean_difference": -1.43, "mean_absolute_difference_as_percent_of_the_mean_size": 2.0, "mean_absolute_difference_in_changes_between_members_as_percent_of_their_mean_size": 5.4}, "HSE06 against r²SCAN+rVV10": {"on_each_member's_sign": {"agree": 3, "disagree": 0}, "on_each_pair's_order": {"agree": 3, "disagree": 0}, "mean_difference": -2.47, "mean_absolute_difference_as_percent_of_the_mean_size": 3.4, "mean_absolute_difference_in_changes_between_members_as_percent_of_their_mean_size": 7.6}}}, {"quantity": "the polarisation that reverses by the layered hexagonal structure, in μC/cm²", "methods_and_checks": ["DFT, from structures that the learned potential PET-MAD proposed. Each semilocal functional has its own relaxations, and any other method is a single point on those of r²SCAN+rVV10. A film is a bulk cell, strained from its own composition's stress-free wurtzite phase. The nearest checks against measurements follow, for r²SCAN+rVV10. The polarisation, against the remanent one of AlScN, AlBN, AlYN, AlGdN, GaScN and ZnMgO films: 7% off on 15 values (mark 10%); the changes are 37% off; 6 of 6 go the right way. This met our marks."], "members": [{"member": "Mg", "r²SCAN+rVV10": 121.1, "r²SCAN": 121.2, "PBEsol": 119.3, "LDA": 120.9}, {"member": "Ca", "r²SCAN+rVV10": 118.7, "r²SCAN": 118.8, "PBEsol": 117.0, "LDA": 118.5}, {"member": "Zn", "r²SCAN+rVV10": 122.9, "r²SCAN": 122.9, "PBEsol": 121.2, "LDA": 123.0}], "agreement": {"margin": 0.3, "all methods": {"on_each_member's_sign": {"agree": 3, "disagree": 0}, "on_each_pair's_order": {"agree": 3, "disagree": 0}}, "r²SCAN against r²SCAN+rVV10": {"on_each_member's_sign": {"agree": 3, "disagree": 0}, "on_each_pair's_order": {"agree": 3, "disagree": 0}, "mean_difference": 0.0667, "mean_absolute_difference_as_percent_of_the_mean_size": 0.1, "mean_absolute_difference_in_changes_between_members_as_percent_of_their_mean_size": 2.4}, "PBEsol against r²SCAN+rVV10": {"on_each_member's_sign": {"agree": 3, "disagree": 0}, "on_each_pair's_order": {"agree": 3, "disagree": 0}, "mean_difference": -1.73, "mean_absolute_difference_as_percent_of_the_mean_size": 1.4, "mean_absolute_difference_in_changes_between_members_as_percent_of_their_mean_size": 2.4}, "LDA against r²SCAN+rVV10": {"on_each_member's_sign": {"agree": 3, "disagree": 0}, "on_each_pair's_order": {"agree": 3, "disagree": 0}, "mean_difference": -0.1, "mean_absolute_difference_as_percent_of_the_mean_size": 0.1, "mean_absolute_difference_in_changes_between_members_as_percent_of_their_mean_size": 7.1}}}]}